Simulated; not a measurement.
{"formula": "CsK3Cd2Sn2", "space_group": "Pm", "property": "Mössbauer parameters", "of": {"nucleus": "119Sn"}, "method": {"name": "r²SCAN", "program": "dft", "known_error": "In our tests its isomer shifts missed 27 measured ones by 0.12 mm/s on average, and its splittings were typically a quarter off, and too large for tin(II)."}, "notes": ["The parameters are for atoms at rest. Velocities are for the γ ray of 23.87 keV. The splitting has the sign of eQVzz, for the excited level's tabulated quadrupole moment Q of −132 mb (Stone, IAEA, INDC(NDS)-0833, 2021). A site's number counts its element's sites in the structure's order.", "The isomer shift is against CaSnO₃ or SnO₂, from the density at the nucleus by a straight line that is fitted to the measured shifts of 27 sites. How well it ranks similar crystals hasn't been tested.", "Spin–orbit coupling is left out, which can move the gradients at and beside Sn. In our tests it moved some heavy elements' by next to nothing, and Bi's in Bi₂Se₃ by over half."], "caution": "The crystal's structure or ground state is in some doubt; see the notes after the results.", "values": {"sites": {"Sn1": {"isomer_shift_mm_per_s": 2.07, "quadrupole_splitting_mm_per_s": 0.63, "Vzz_1e21_V_per_m2": -7.51, "asymmetry": 0.21, "Vzz_axis": "at 76° to its shortest bond (to Cd)"}, "Sn2": {"isomer_shift_mm_per_s": 2.08, "quadrupole_splitting_mm_per_s": -0.35, "Vzz_1e21_V_per_m2": 4.18, "asymmetry": 0.17, "Vzz_axis": "at 36° to its shortest bond (to Cd)"}}, "mean_isomer_shift_mm_per_s": 2.08}, "structure": {"cell": {"a": 6.906, "b": 6.578, "c": 7.342, "beta": 104.96}, "sites": [["Cs", "1a", 0, 0, 0], ["K", "1a", 0.347, 0, 0.6666], ["K", "1b", 0.0801, 0.5, 0.3652], ["K", "1b", 0.7288, 0.5, 0.6954], ["Cd", "2c", 0.5458, 0.2509, 0.1824], ["Sn", "1a", 0.7816, 0, 0.4554], ["Sn", "1b", 0.2961, 0.5, 0.9179]], "relaxed_in": "r²SCAN", "starting_structure": "a calculated one from the Open Quantum Materials Database"}, "ground_state": {"method": "r²SCAN", "program": "dft", "energy_above_hull_meV_per_atom": 12, "magnetic_order": "none"}, "notes_on_the_results": {"notes": ["By Löwdin's projections, Sn1's valence shell holds 1.67 s and 3.82 p electrons, of which the p orbital along the axis of Vzz holds 1.34 electrons, and the two across it 1.24 each on average; Sn2's valence shell holds 1.68 s and 3.79 p electrons, of which the p orbital along the axis of Vzz holds 1.23 electrons, and the two across it 1.28 each on average. These counts move charge from anions to cations, so they compare only between sites with like neighbours, and to about 0.03 electron. In our tests an imbalance of under 0.2 electron followed the gradient poorly. In a few test crystals an s electron was worth about +3.6 mm/s of shift, and a p electron −0.4.", "The remaining notes are on the crystal's structure and ground state.", "In r²SCAN, a gap as narrow as this crystal's is often half the real one, or less."]}, "run_times": {"this_property": ["r²SCAN single point with electric field gradients (8 atoms, 120 k-points): 38 s on 4 vCPUs (Intel Xeon).", "r²SCAN single point (8 atoms, 120 k-points): 53 s on 4 vCPUs (Intel Xeon).", "Together these used 6.1 vCPU-minutes."]}}